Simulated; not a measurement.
{"material": "Fm-3m ThP(100) on P6₃/mcm Zr₅Si₃(10-10)", "family": "joints between two conductors", "design": {"substrate": "Zr5Si3", "film": "ThP", "fit": 1}, "method": "One abrupt interface between two stoichiometric slabs in vacuum, at 0 K, with the film strained to the substrate. Indices are on the axes of each space group's standard setting. Each crystal was relaxed beforehand in r²SCAN+rVV10 in VASP. The learned potential PET-MAD ranked its faces and endings, and with D3 chose the arrangement, and but for magnetic metals and some other magnets set the film's thinning and inner displacements and each slab's far face, which DFT holds as they are. r²SCAN+rVV10 in our DFT code (PAW, 480 eV, dipole correction) relaxed up to 6 Å on each side of the interface, and the same atoms of each slab alone, for up to three pairs of endings. The values are those of the pair with the highest work of separation less the cost of its two cuts, which is the potential's less what the bare slabs gain in DFT.", "check_against_measurements": {"summary": "The works were compared with published values for 30 pairs. The 6 pairs of solid elements, whose values rest on estimated surface energies, were 0.27 J/m² off (root mean square), but the 24 of a metal on a carbide, nitride or boride, mostly measured as liquid drops and then raised by 28% (the median by which the solid metals' calculated surface energies exceed their liquids' measured surface tensions), were 1.3 J/m² too high on average, and their differences hardly beat predicting none (1.15 against 1.26 J/m²). The work functions of 41 faces, nearly all of elements, were 0.31 eV off, and 0.11 eV too low on average. Works between other compounds, and the distance, are unchecked. About a fifth of the library was added after this comparison: most of its magnets, ordered alloys and semimetals, every crystal of over 24 atoms, and those with Pr, Nd or a noble gas.", "properties": {"work of separation": {"bar": "missed, with an error in a change of 1.18 J/m², against a bar of 0.45 and 1.44 for predicting no change", "least_change_taken_as_resolved": "1.45 J/m²"}, "contact potential": {"bar": "missed, with an error in a change of 0.41 eV, against a bar of 0.30 and 0.82 for predicting no change", "least_change_taken_as_resolved": "0.45 eV"}}}, "warnings": ["Nothing tests how far the two crystals would react in time, or whether this interface could be grown. Other faces, endings or oxygen contents can give very different values."], "substrate": {"formula": "Zr5Si3", "space_group": "P6_3/mcm", "lattice_lengths_A": [7.985, 7.985, 5.552], "face": "(10-10)", "cells_in_the_ending": 1, "outer_planes_before_relaxing": "Zr₂, Zr₂ at 0.5 Å, Si₂ at 0.9 Å, Si₂ at 2.5 Å", "on_the_relaxed_bare_face": "each element's outermost atom lies at a depth of 0.0 Å for Zr and 0.6 Å for Si", "bare_work_function_eV": 3.68}, "film": {"formula": "ThP", "space_group": "Fm-3m", "lattice_lengths_A": [5.854, 5.854, 5.854], "face": "(100)", "cells_in_the_ending": 1, "outer_planes_before_relaxing": "ThP, ThP at 2.9 Å", "on_the_relaxed_bare_face": "each element's outermost atom lies at a depth of 0.0 Å for P and 0.2 Å for Th", "note": "The lattice lengths are the unstrained crystal's, and the bare levels the strained film's.", "bare_work_function_eV": 2.92}, "fit": "8 cells of ThP(100) on 3 of Zr₅Si₃(10-10), with [011] along [1-210], in 133.0 Å² and 160 atoms; the film is strained by +0.6% and −3.5% in the plane and +0.5% along its normal", "values": {"work_of_separation_J_per_m2": 2.61, "shortest_distance_across_A": 2.64, "contact_potential_eV": -0.76}, "standard_errors": {}, "definitions": {"work_of_separation_J_per_m2": "The energy to part the interface into two relaxed slabs, with the film still strained.", "shortest_distance_across_A": "The shortest distance between an atom of the substrate and one of the film.", "contact_potential_eV": "The film's work function less the substrate's, on the bare faces that join."}, "search": ["the learned potential PET-MAD, with D3's dispersion, relaxed 30 placings of 3 pairs of endings, and has a work of separation of 2.65 J/m² for this one", "Zr₅Si₃ ends, before relaxing and in one cell of its face, in Zr₂, Zr₂ at 0.5 Å, Si₂ at 0.9 Å, Si₂ at 2.5 Å", "ThP ends, before relaxing and in one cell of its face, in ThP, ThP at 2.9 Å"], "other_endings": ["in the same DFT with Zr₅Si₃ ending in Si₂, Zr₂ at 0.4 Å, Zr₂ at 0.9 Å, Zr₂Si₂ at 2.7 Å, which ranks 0.59 J/m² behind: contact potential −1.51 eV and work of separation 1.97 J/m², with a bare work function of 4.43 eV for Zr₅Si₃ and P–Si nearest across (its joined cell's furthest atom, of Zr, moved 0.63 Å)", "in the same DFT with Zr₅Si₃ ending in Zr₂Si₂, Zr₂ at 1.8 Å, Zr₂ at 2.3 Å, Si₂ at 2.7 Å, which ranks 0.65 J/m² behind: contact potential −0.81 eV and work of separation 1.97 J/m², with a bare work function of 3.74 eV for Zr₅Si₃ and P–Zr nearest across (its joined cell's furthest atom, of Th, moved 0.23 Å)"], "bonding": "shortest distance across 2.64 Å (P–Zr, the film's atom first); contacts within 1.17 times their covalent radii and 0.7 Å of both atoms' shortest: P–Zr 9.0 per nm² at 2.64–2.83 Å, Th–Zr 3.0 per nm² at 2.90 Å, Th–Si 3.0 per nm² at 3.17–3.18 Å", "structure": {"cell_A": [[0.0, 7.985, 0.0], [-16.656, 0.0, 0.0], [0.0, 0.0, 38.4]], "symbols": "Zr Zr Si Si Zr Zr Zr Zr Si Si Si Si Zr Zr Zr Zr Zr Zr Si Si Zr Zr Zr Zr Si Si Si Si Zr Zr Zr Zr Zr Zr Si Si Zr Zr Zr Zr Si Si Si Si Zr Zr Zr Zr Zr Zr Si Si Zr Zr Zr Zr Si Si Si Si Zr Zr Zr Zr Zr Zr Si Si Zr Zr Zr Zr Si Si Si Si Zr Zr Zr Zr Zr Zr Si Si Zr Zr Zr Zr Si Si Si Si Zr Zr Zr Zr Th P Th P Th P Th P Th P Th P Th P Th P Th P Th P Th P Th P Th P Th P Th P Th P Th P Th P Th P Th P Th P Th P Th P Th P Th P Th P Th P Th P Th P Th P Th P Th P", "substrate_atoms": 96, "positions_from_the_learned_potential_A": [[-6.94, 6.16, 7.66], [-9.72, 1.83, 7.66], [-6.94, 0.91, 7.65], [-9.72, 7.08, 7.65], [-6.94, 2.98, 9.31], [-9.72, 5.0, 9.31], [-11.1, 7.99, 9.93], [-8.33, 0.0, 9.93], [-9.72, 2.44, 10.25], [-6.94, 5.55, 10.25], [-6.94, 1.56, 11.81], [-9.71, 6.42, 11.81], [-11.1, 3.99, 12.18], [-8.33, 3.99, 12.18], [-9.72, 1.01, 12.73], [-6.94, 6.97, 12.73], [-6.94, 2.03, 14.49], [-9.72, 5.96, 14.49], [-6.94, 4.88, 14.49], [-9.72, 3.11, 14.49], [-6.93, 6.97, 16.23], [-9.72, 1.01, 16.23], [-11.1, 3.99, 16.78], [-8.33, 3.99, 16.8], [-9.68, 6.46, 17.15], [-6.98, 1.52, 17.16], [-6.86, 5.63, 18.73], [-9.79, 2.36, 18.72], [-11.11, 7.92, 19.1], [-8.33, 0.0, 19.29], [-9.58, 4.94, 19.47], [-7.08, 3.04, 19.47], [-1.39, 6.16, 7.66], [-4.17, 1.83, 7.66], [-1.39, 0.91, 7.65], [-4.17, 7.08, 7.65], [-1.39, 2.98, 9.31], [-4.16, 5.0, 9.31], [-5.55, 7.99, 9.93], [-2.78, 0.0, 9.93], [-4.16, 2.44, 10.25], [-1.39, 5.55, 10.25], [-1.39, 1.56, 11.81], [-4.16, 6.42, 11.81], [-5.55, 3.99, 12.18], [-2.78, 3.99, 12.18], [-4.16, 1.01, 12.73], [-1.39, 6.97, 12.73], [-1.39, 2.03, 14.49], [-4.16, 5.96, 14.49], [-1.39, 4.88, 14.49], [-4.16, 3.11, 14.49], [-1.4, 6.97, 16.23], [-4.17, 1.03, 16.23], [-5.55, 4.0, 16.78], [-2.77, 4.0, 16.78], [-4.16, 6.47, 17.16], [-1.35, 1.52, 17.16], [-1.46, 5.63, 18.73], [-4.16, 2.46, 18.7], [-5.54, 0.07, 19.09], [-2.78, 0.07, 19.09], [-4.16, 5.02, 19.55], [-1.25, 3.05, 19.47], [-12.5, 6.16, 7.66], [-15.27, 1.83, 7.66], [-12.49, 0.91, 7.65], [-15.27, 7.08, 7.65], [-12.49, 2.98, 9.31], [-15.27, 5.0, 9.31], [-16.66, 7.99, 9.93], [-13.88, 0.0, 9.93], [-15.27, 2.44, 10.25], [-12.49, 5.55, 10.25], [-12.49, 1.56, 11.81], [-15.27, 6.42, 11.81], [-16.66, 3.99, 12.18], [-13.88, 3.99, 12.18], [-15.27, 1.01, 12.73], [-12.49, 6.97, 12.73], [-12.49, 2.03, 14.49], [-15.27, 5.96, 14.49], [-12.49, 4.88, 14.49], [-15.27, 3.11, 14.49], [-12.49, 6.96, 16.23], [-15.26, 1.01, 16.23], [-16.66, 3.99, 16.8], [-13.88, 3.99, 16.78], [-15.3, 6.46, 17.16], [-12.49, 1.52, 17.16], [-12.49, 5.52, 18.7], [-15.19, 2.36, 18.72], [-0.0, 0.0, 19.3], [-13.87, 7.92, 19.1], [-15.4, 4.94, 19.47], [-12.49, 2.97, 19.55], [-0.0, 0.01, 30.54], [-2.08, 5.99, 30.75], [-2.09, 6.0, 27.74], [-0.01, 0.01, 27.75], [-0.0, 0.01, 24.84], [-2.08, 6.0, 24.82], [-1.95, 5.95, 21.89], [-0.0, 0.01, 21.95], [-12.5, 0.01, 30.54], [-14.58, 5.99, 30.75], [-14.58, 6.0, 27.74], [-12.5, 0.01, 27.75], [-12.5, 0.02, 24.74], [-14.58, 6.0, 24.86], [-14.46, 6.08, 22.04], [-12.49, 0.2, 21.49], [-8.33, 0.01, 30.54], [-10.41, 5.99, 30.75], [-10.42, 6.0, 27.74], [-8.33, 0.01, 27.75], [-8.33, 0.01, 24.84], [-10.42, 6.0, 24.86], [-10.54, 6.07, 22.04], [-8.33, 0.0, 21.95], [-4.17, 0.01, 30.54], [-6.25, 5.99, 30.75], [-6.25, 6.0, 27.74], [-4.17, 0.01, 27.75], [-4.17, 7.98, 24.74], [-6.25, 6.0, 24.81], [-6.38, 5.94, 21.89], [-4.17, 7.79, 21.49], [-0.0, 4.0, 30.54], [-2.08, 2.0, 30.75], [-2.09, 2.01, 27.74], [-0.01, 4.0, 27.75], [-0.0, 4.0, 24.81], [-2.09, 2.0, 24.86], [-2.21, 1.92, 22.05], [-0.0, 4.0, 21.76], [-12.5, 4.0, 30.54], [-14.58, 2.0, 30.75], [-14.58, 2.01, 27.74], [-12.5, 4.0, 27.75], [-12.49, 3.99, 24.86], [-14.58, 2.0, 24.81], [-14.71, 2.05, 21.89], [-12.5, 3.96, 22.02], [-8.33, 4.0, 30.54], [-10.41, 2.0, 30.75], [-10.42, 2.01, 27.74], [-8.33, 4.0, 27.75], [-8.33, 4.0, 24.81], [-10.41, 2.0, 24.82], [-10.28, 2.05, 21.89], [-8.33, 3.99, 21.76], [-4.17, 4.0, 30.54], [-6.25, 2.0, 30.75], [-6.25, 2.01, 27.74], [-4.17, 4.0, 27.75], [-4.17, 4.02, 24.87], [-6.25, 2.0, 24.86], [-6.12, 1.92, 22.05], [-4.17, 4.04, 22.02]], "relaxed_positions_A": [[-6.94, 6.16, 7.66], [-9.72, 1.83, 7.66], [-6.94, 0.91, 7.65], [-9.72, 7.08, 7.65], [-6.94, 2.98, 9.31], [-9.72, 5.0, 9.31], [-11.1, 7.99, 9.93], [-8.33, 0.0, 9.93], [-9.72, 2.44, 10.25], [-6.94, 5.55, 10.25], [-6.94, 1.56, 11.81], [-9.71, 6.42, 11.81], [-11.1, 3.99, 12.18], [-8.33, 3.99, 12.18], [-9.72, 1.01, 12.73], [-6.94, 6.97, 12.73], [-6.94, 2.03, 14.49], [-9.72, 5.96, 14.49], [-6.94, 4.88, 14.49], [-9.72, 3.11, 14.49], [-6.94, 6.96, 16.24], [-9.72, 1.03, 16.24], [-11.1, 4.02, 16.79], [-8.33, 3.99, 16.79], [-9.7, 6.47, 17.16], [-6.95, 1.52, 17.16], [-6.83, 5.61, 18.75], [-9.82, 2.37, 18.75], [-11.1, 7.96, 19.11], [-8.33, 0.0, 19.33], [-9.53, 4.95, 19.51], [-7.13, 3.04, 19.51], [-1.39, 6.16, 7.66], [-4.17, 1.83, 7.66], [-1.39, 0.91, 7.65], [-4.17, 7.08, 7.65], [-1.39, 2.98, 9.31], [-4.16, 5.0, 9.31], [-5.55, 7.99, 9.93], [-2.78, 0.0, 9.93], [-4.16, 2.44, 10.25], [-1.39, 5.55, 10.25], [-1.39, 1.56, 11.81], [-4.16, 6.42, 11.81], [-5.55, 3.99, 12.18], [-2.78, 3.99, 12.18], [-4.16, 1.01, 12.73], [-1.39, 6.97, 12.73], [-1.39, 2.03, 14.49], [-4.16, 5.96, 14.49], [-1.39, 4.88, 14.49], [-4.16, 3.11, 14.49], [-1.39, 6.96, 16.24], [-4.16, 1.0, 16.21], [-5.55, 3.97, 16.79], [-2.77, 3.97, 16.79], [-4.16, 6.44, 17.18], [-1.38, 1.52, 17.16], [-1.5, 5.61, 18.75], [-4.16, 2.4, 18.69], [-5.56, 0.03, 19.11], [-2.77, 0.03, 19.11], [-4.16, 4.9, 19.55], [-1.2, 3.04, 19.51], [-12.5, 6.16, 7.66], [-15.27, 1.83, 7.66], [-12.49, 0.91, 7.65], [-15.27, 7.08, 7.65], [-12.49, 2.98, 9.31], [-15.27, 5.0, 9.31], [-16.66, 7.99, 9.93], [-13.88, 0.0, 9.93], [-15.27, 2.44, 10.25], [-12.49, 5.55, 10.25], [-12.49, 1.56, 11.81], [-15.27, 6.42, 11.81], [-16.66, 3.99, 12.18], [-13.88, 3.99, 12.18], [-15.27, 1.01, 12.73], [-12.49, 6.97, 12.73], [-12.49, 2.03, 14.49], [-15.27, 5.96, 14.49], [-12.49, 4.88, 14.49], [-15.27, 3.11, 14.49], [-12.49, 6.99, 16.21], [-15.27, 1.03, 16.24], [-16.66, 3.99, 16.79], [-13.88, 4.02, 16.79], [-15.28, 6.47, 17.16], [-12.49, 1.54, 17.18], [-12.49, 5.59, 18.69], [-15.16, 2.37, 18.75], [-0.0, 0.0, 19.33], [-13.89, 7.96, 19.11], [-15.45, 4.95, 19.51], [-12.49, 3.08, 19.55], [0.0, -0.0, 30.56], [-2.08, 5.99, 30.76], [-2.08, 5.99, 27.75], [-0.0, 0.0, 27.76], [-0.0, 0.0, 24.83], [-2.08, 6.0, 24.82], [-1.96, 5.96, 21.88], [-0.0, 0.0, 21.97], [-12.49, -0.0, 30.56], [-14.57, 5.99, 30.76], [-14.58, 5.99, 27.75], [-12.49, 0.0, 27.76], [-12.49, 0.02, 24.78], [-14.57, 6.0, 24.85], [-14.49, 6.03, 22.02], [-12.49, 0.12, 21.57], [-8.33, -0.0, 30.56], [-10.41, 5.99, 30.76], [-10.41, 5.99, 27.75], [-8.33, 0.0, 27.76], [-8.33, 0.0, 24.83], [-10.41, 6.0, 24.85], [-10.5, 6.03, 22.02], [-8.33, 0.0, 21.97], [-4.16, -0.0, 30.56], [-6.24, 5.99, 30.76], [-6.25, 5.99, 27.75], [-4.17, 0.0, 27.76], [-4.17, 7.97, 24.78], [-6.25, 6.0, 24.82], [-6.37, 5.96, 21.88], [-4.17, 7.87, 21.57], [0.0, 3.99, 30.56], [-2.08, 2.0, 30.76], [-2.08, 2.0, 27.75], [-0.0, 3.99, 27.76], [-0.0, 4.0, 24.82], [-2.09, 1.99, 24.85], [-2.17, 1.96, 22.02], [-0.0, 3.99, 21.81], [-12.49, 3.99, 30.56], [-14.57, 2.0, 30.76], [-14.58, 2.0, 27.75], [-12.49, 3.99, 27.76], [-12.49, 3.98, 24.88], [-14.58, 1.99, 24.82], [-14.69, 2.03, 21.88], [-12.49, 3.92, 22.06], [-8.33, 3.99, 30.56], [-10.41, 2.0, 30.76], [-10.41, 2.0, 27.75], [-8.33, 3.99, 27.76], [-8.33, 4.0, 24.82], [-10.41, 1.99, 24.82], [-10.29, 2.03, 21.88], [-8.33, 3.99, 21.81], [-4.16, 3.99, 30.56], [-6.24, 2.0, 30.76], [-6.25, 2.0, 27.75], [-4.17, 3.99, 27.76], [-4.17, 4.01, 24.88], [-6.25, 1.99, 24.85], [-6.16, 1.96, 22.02], [-4.17, 4.07, 22.06]], "largest_force_eV_per_A": 0.025}, "run_times": ["structure search with the learned potential PET-MAD and D3 (160 atoms): 313 s on 16 vCPUs (AMD EPYC).", "r²SCAN+rVV10 relaxation of a slab in our DFT code, 7 runs (64 to 160 atoms): 48 to 1,599 s each on 16 vCPUs (AMD EPYC).", "r²SCAN+rVV10 single point of a slab in our DFT code, 7 runs (64 to 160 atoms): 28 to 368 s each on 16 vCPUs (AMD EPYC, Intel Xeon)."]}